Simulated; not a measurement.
{"formula": "Rb2YGaCl6", "space_group": "R-3", "property": "spin–orbit splittings at the band edges", "method": {"name": "r²SCAN with spin–orbit coupling", "program": "dft", "known_error": "In our tests on 11 semiconductors with no atom heavier than tellurium, r²SCAN's split-off energies were typically 5% under the measured ones (in Carrier and Wei, arXiv:cond-mat/0403409), while its gaps are usually too narrow, and its spin splittings have had only one test against measurement (Sakano et al., arXiv:1205.3005)."}, "notes": ["The bands, and so the gap, were made self-consistent with spin–orbit coupling, with no atom moved.", "The crystal has an inversion, which with time reversal keeps every level twofold, so no band's spins are split.", "Coordinates of k are in the reciprocal axes of the conventional cell.", "The remaining notes are on the crystal's structure and ground state.", "The gap of a halide in r²SCAN+rVV10 is typically 25 to 35% too narrow, by our tests."], "structure": {"cell": {"a": 7.826, "c": 17.476}, "sites": [["Rb", "6c", 0, 0, 0.2506], ["Y", "3a", 0, 0, 0], ["Ga", "3b", 0, 0, 0.5], ["Cl", "18f", 0.029, 0.4311, 0.752]], "relaxed_in": "r²SCAN+rVV10", "starting_structure": "a calculated one from the Alexandria database"}, "values": {"r²SCAN_gap_without_the_coupling_eV": 3.81, "r²SCAN_gap_with_the_coupling_eV": 3.81, "valence_top_at": "zone-boundary point k = (0.5, 0, 0.5)", "conduction_bottom_at": "zone-boundary point k = (0, 0, 1.5)", "valence_spin_splitting_meV": 0, "valence_spin_splitting_coefficient_α_eV_Å": 0, "conduction_spin_splitting_meV": 0, "conduction_spin_splitting_coefficient_α_eV_Å": 0}, "ground_state": {"method": "r²SCAN+rVV10", "program": "dft", "energy_above_hull_meV_per_atom": 82, "magnetic_order": "none"}, "notes_on_the_results": {"notes": ["Without the coupling, neither edge is a threefold level that lies clear of the other bands, so no split-off energy is given."]}, "run_times": {"this_property": ["r²SCAN single point, 2 runs (10 atoms): 10 s (3×3×3 k-mesh) and 16 s (5×5×5 k-mesh) on 4 vCPUs (Intel Xeon).", "r²SCAN single point with band energies, 2 runs (10 atoms, 3×3×3 k-mesh): 12 s (bands at 27 k-points) and 14 s (bands at 48 k-points) on 4 vCPUs (Intel Xeon).", "r²SCAN+SOC single point with band energies (10 atoms, 3×3×3 k-mesh, with a search for the band edges over many further k-points): 8 s on 16 vCPUs (AMD EPYC).", "Together these used 5.6 vCPU-minutes."]}}